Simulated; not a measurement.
{"formula": "Ca2LaAg2", "space_group": "P4/mbm", "property": "orbital make-up of the electronic states", "method": {"name": "r²SCAN, with Löwdin's projections of the states", "program": "our DFT code", "known_error": "In our tests on 61 crystals, our DFT code and VASP agreed within 0.05 eV on a centre and 1 point on a share nine times in ten, but another choice of orbitals often changes a share by 10 to 60% of itself, and typically moves a centre by 0.1 eV, or by 0.3 for an early metal's d and 0.7 for a metal's p."}, "notes": ["Our DFT code projects the states on free atoms' orbitals, made orthogonal by Löwdin's method, and our own script averages over energy, so counts and shares are approximate.", "A shell's centre is the mean energy of the middle 80% of its filled states, over all its element's atoms, and its marks are the means around their 10% and 90% points. Its count includes its share of the bonds, so a formally empty shell has one too.", "Energies are from the Fermi level, and states are counted down to −12 eV, or −17 for La 5d. A shell may have gaps between its marks, so its centre is a mean and needn't be a level. Weight in a distant band can pull a mark far out, and the centre too.", "Densities of states are of both spins, and are converged to about 5%, except beside narrow peaks and in dips. Those at the Fermi level are averaged over about 0.1 eV, so beside a steep edge they take in its tail.", "The rest of the states lies in shells that aren't named, such as most elements' outer s, or in no orbital, as between the atoms. Most metals' empty p shells aren't projected on, so their neighbours' counts and shares take in part of that weight.", "The empty d shell of Ca is projected on for the shares, and not for the counts.", "The d shells of Ca and La are wide enough to take in part of the neighbours' states, so their weight in the filled states and at the Fermi level can be too high.", "The f shell of La is empty in the free atom, so its count is mixed in from other states, and its weight in the filled states and at the Fermi level depends much on the projection."], "structure": {"cell": {"a": 8.009, "c": 4.586}, "sites": [["Ca", "4g", 0.1653, 0.6653, 0], ["La", "2b", 0, 0, 0.5], ["Ag", "4h", 0.376, 0.876, 0.5]], "relaxed_in": "r²SCAN", "starting_structure": "a calculated one from the Alexandria database"}, "values": {"filled_shells": {"La 5d": {"electrons_per_atom": 2.7, "centre_eV": -1.11, "lower_mark_eV": -4.0, "upper_mark_eV": -0.1}, "La 4f": {"electrons_per_atom": 0.1, "centre_eV": -1.64, "lower_mark_eV": -5.1, "upper_mark_eV": -0.1}, "Ag 4d": {"electrons_per_atom": 9.8, "centre_eV": -5.05, "lower_mark_eV": -5.5, "upper_mark_eV": -4.6}}, "states_at_the_fermi_level_per_eV_per_atom": 0.65, "mean_states_per_eV_per_atom_in_ranges_from_the_fermi_level": {"−1.5 to 0 eV": 0.6, "−0.3 to 0 eV": 0.76, "0 to 0.3 eV": 0.58, "0 to 1.5 eV": 1.1}, "shares_at_the_fermi_level_percent": {"La 5d": 43, "Ca 3d": 21, "La 4f": 3, "Ag 4d": 2, "the rest": 31}, "states_at_the_fermi_level_per_eV_per_atom_of_its_element": {"Ca 3d": 0.34, "La 5d": 1.41, "La 4f": 0.097, "Ag 4d": 0.027}}, "ground_state": {"method": "r²SCAN", "program": "our DFT code", "energy_above_hull_meV_per_atom": 36, "magnetic_order": "none"}, "notes_on_the_results": {"notes": ["Within 1.5 eV of the Fermi level the density of states, per eV and atom and averaged over about 0.1 eV, is highest (2.16) at the upper end of that range. Within 1.5 eV of the Fermi level it is lowest (0.27) at −0.85 eV."]}, "run_times": {"this_property": ["Our DFT code, r²SCAN single point with density of states, 2 runs (10 atoms, 200 k-points, 896-point k-mesh for the density of states): 20 to 23 s each on 16 vCPUs (AMD EPYC).", "Of these, the runs added for the analysis of the shells (methods run: r²SCAN) used 5.3 vCPU-minutes.", "Of these, the runs added for the analysis of the Fermi level (methods run: r²SCAN) used 6.1 vCPU-minutes.", "A calculation may also rest on runs that weren't added for it."]}}